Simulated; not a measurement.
{"formula": "ScZrFe4", "space_group": "F-43m", "property": "plasma frequency and Fermi velocity", "method": {"name": "r²SCAN", "program": "The DFT code and BoltzTraP2 26.3.1", "known_error": "In our tests on 28 metals, its plasma frequencies missed the measured ones by 13% in the median and were mostly too high, most of all in the magnets Fe and FeSn, at 1.7 and 2.6 times the measured."}, "notes": ["BoltzTraP2 interpolated the bands from 84 irreducible k-points. The sums over the Fermi surface are at 300 K, without spin–orbit coupling. The plasma frequency is Drude's, unscreened. All electrons are taken to have one mean free path λ, which isn't calculated. Correlations that make electrons heavier are left out.", "These are the figures of the magnetic order that is given, and can change much with that order.", "The remaining notes are on the crystal's structure and ground state.", "r²SCAN can give a metal moments that are too large, or that the real one lacks, and can choose the wrong order."], "structure": {"cell": {"a": 7.07}, "sites": [["Sc", "4a", 0, 0, 0], ["Zr", "4c", 0.25, 0.25, 0.25], ["Fe", "16e", 0.6253, 0.6253, 0.6253]], "relaxed_in": "r²SCAN", "starting_structure": "a calculated one from the Materials Project"}, "values": {"plasma_frequency_eV": 3.11, "rms_fermi_velocity_1e5_m_per_s": 3.89, "resistivity_times_mean_free_path_1e-16_ohm_m2": 22.7, "spin_polarisation_of_current_percent": 44}, "ground_state": {"method": "r²SCAN", "program": "dft", "energy_above_hull_meV_per_atom": 0, "magnetic_order": "ferrimagnetic"}, "notes_on_the_results": {"notes": ["The mean plasma frequency is 2.64 eV for the majority spin and 1.64 eV for the minority spin, which add in squares. In these sums the two spins have 0.14 and 0.22 states per eV and atom, with root-mean-square velocities of 5.35 and 2.61 × 10⁵ m/s. With one relaxation time, the current's spin polarisation is 44%, in favour of the majority spin."]}, "run_times": {"this_property": ["r²SCAN single point with band energies, 2 runs (6 atoms, 1,024 k-points, spin-polarised): 20 s (bands at 84 k-points) and 23 s (bands at 45 k-points) on 4 vCPUs (AMD EPYC).", "r²SCAN single point with band energies (6 atoms, 1,024 k-points, bands at 320 k-points, spin-polarised): 17 s on 16 vCPUs (AMD EPYC).", "BoltzTraP2, band interpolation and Boltzmann transport, 2 runs (6 atoms, 9 bands): 9 s (45 irreducible k-points) and 12 s (84 irreducible k-points) on 4 vCPUs (AMD EPYC).", "Together these used 8.8 vCPU-minutes."]}}